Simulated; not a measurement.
{"formula": "Ba2ZnF6", "space_group": "I4/mmm", "property": "point defect", "of": {"defect": "interstitial H"}, "method": {"name": "HSE06 supercell at one k-point, with the atoms held where r²SCAN left them after a search in PBEsol, and corrected for its size", "program": "VASP 6.6.1, with our DFT code for the band gap and the permittivities, and pydefect 0.10.1 for the correction", "known_error": "Hydrogen's levels were 0.09 eV from measured ones on average in eight semiconductors, though in wide gaps it came out deep where a shallow state is also seen."}, "notes": ["Charges from +1 to −1 were calculated, in a supercell of 81 atoms whose images lie 11.8 Å apart. There, at one mean-value k-point, away from Γ, VASP relaxed twelve defect structures with PBEsol, and then, with r²SCAN, the best at each charge that the defect held. A relaxation stops, often at its first step in the second functional, once it is predicted to gain under 4 meV more in the first or 8 meV in the second, and that gain is counted. One that runs out of steps may have up to 50 meV left. The size correction (after Kumagai and Oba) uses a static permittivity of 14.6 to 15.9 by axis.", "Only its likeliest places were calculated, so a lower one may have been missed. Only the nearest neighbours are listed, so longer bonds may be left out.", "The remaining notes are on the crystal's structure and ground state.", "The gap of a halide in r²SCAN is typically 25 to 35% too narrow, by our tests."], "caution": "Some of these results are doubtful; see the notes after them.", "values": {"host_band_gap_eV": 7.33, "stable_charges": [1, -1], "transition_levels": [{"charges": "+1/-1", "above_valence_band_eV": 4.55, "below_conduction_band_eV": 2.78}]}, "structure": {"cell": {"a": 4.122, "c": 15.965}, "sites": [["Ba", "4e", 0, 0, 0.3496], ["Zn", "2a", 0, 0, 0], ["F", "4c", 0, 0.5, 0], ["F", "4d", 0, 0.5, 0.25], ["F", "4e", 0, 0, 0.1212]], "relaxed_in": "r²SCAN", "starting_structure": "a calculated one from the Materials Project"}, "ground_state": {"method": "r²SCAN", "program": "our DFT code", "energy_above_hull_meV_per_atom": 4, "magnetic_order": "none"}, "notes_on_the_results": {"notes": ["VASP then ran HSE06 on three of the defect's structures and on the perfect cell, with the atoms held. Those are the states that were stable in r²SCAN or might become so, and the hybrid hasn't tested any other charge. The valence-band top is the perfect cell's highest level, moved by r²SCAN's step from its k-point to the true top, and the gap of 7.3 eV is HSE06's by our DFT code.", "As the Fermi level rises through the gap, the defect's charge goes from +1 to −1. (+1/−1) lies 4.55 eV above the valence-band top and 2.78 eV below the conduction-band bottom. It takes more than one electron at once (negative U), and there the charge 0 lies 1.59 eV higher.", "Counting from the valence-band top, the study from r²SCAN's energies, in the same gap, has (+1/−1) at 4.50 eV.", "At a charge of +1, it has 2 F at 1.10 to 1.19 Å. At a charge of −1, it has 1 Zn at 1.63 Å, and one F atom has moved 1.1 Å away from it.", "At a charge of −1 at least one starting structure didn't settle, or rearranged the whole cell, and is left out.", "HSE06 often makes so wide a gap too narrow, by a few tenths of an eV or, in the widest, by over 2 eV, so levels may lie further from one edge or both than is given, and one just inside the true gap may be missed.", "Another form of this crystal is 5 meV per atom lower, so this one may be unstable to a distortion that this supercell can't hold."]}, "run_times": {"this_property": ["Our DFT code, r²SCAN single point (9 atoms, 64 k-points): 5 s on 4 vCPUs (AMD EPYC).", "Our DFT code, HSE06 single point with band energies (9 atoms, 75 k-points, bands at 1 k-point): 26 s on 16 vCPUs (AMD EPYC).", "Our DFT code, r²SCAN single point with band energies (9 atoms, 147 k-points, bands at 4 k-points): 6 s on 4 vCPUs (AMD EPYC).", "Our DFT code, r²SCAN DFPT Γ-point phonons, permittivity and Born charges with their ground state (9 atoms, 64 k-points, further k-points of its own for the field's response): 30 s on 4 vCPUs (AMD EPYC).", "pydefect, finite-size charge corrections, 14 runs: 2 to 3 s each on 4 vCPUs (AMD EPYC), summing to 37 s.", "Its runs, timed or not, include those on the perfect crystal, and the semilocal search for the defect's structures."]}}